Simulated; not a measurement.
{"formula": "MgRhCu2", "space_group": "F-43m", "property": "optical response and colour of a metal", "method": {"name": "r²SCAN", "program": "dft", "known_error": "In our tests on 21 metals, its reflectance near 633 nm missed the measured one by 4 percentage points in the median, but by 19 to 28 in copper, TiN and AuAl₂, and in an earlier test by 38 in VN."}, "notes": ["The spectrum is that of independent particles, without local fields or spin–orbit coupling. The free electrons' damping isn't calculated, but taken as 0.1 eV. The transitions between bands are smeared by 0.1 eV, and their lifetimes, which would smooth peaks and dips, are left out.", "A reflectance is a flat surface's at normal incidence, and the colour is that of its mirror reflection in daylight. They and ε are means over polarisations. The film is free-standing and has that mean ε, and the sunlight is AM1.5G. The sphere is far smaller than the wavelength, and a value for a range is a mean over photon energy.", "r²SCAN puts the filled d bands of Cu too high, so any transitions from them begin too low, in a true metal by some tenths of an eV.", "The lowest plasmon is taken as the first energy at which ε₁ rises through zero with an ε₂ under 2, or under 5 if that zero is sharp. The strongest peak of energy loss can lie far higher. Over 8 eV ε₁ often grazes zero, so the plasmon can be many eV wide, and another zero could have counted. Its energy hasn't been tested against measurement."], "values": {"unscreened_plasma_energy_of_free_electrons_eV": 5.3, "lowest_plasmon_eV": 13.52, "interband_onset_eV": null, "reflectance_percent": {"450 nm": 53, "550 nm": 56, "633 nm": 62, "650 nm": 62}, "permittivity_at_633_nm": {"ε1": -7.7, "ε2": 16}, "interband_ε2": {"0.5 eV": 41, "0.75 eV": 31, "1 eV": 30, "1.25 eV": 28, "1.5 eV": 25, "2 eV": 15, "3 eV": 10, "5 eV": 7.5}, "plasmonic_quality_−ε1/ε2_at_633_nm": 0.47, "colour_CIELAB": {"L*": 80, "a*": 2, "b*": 3, "C*": 4}, "sunlight_absorbed_by_an_opaque_piece_percent": 37, "daylight_through_a_10_nm_film_percent": 29, "absorption_of_a_small_sphere_in_water_um2_per_um3": {"400 to 700 nm": 20, "700 to 1350 nm": 5.1}, "mean_interband_ε2_from_800_to_2500_nm": 31}, "structure": {"cell": {"a": 5.961}, "sites": [["Mg", "4a", 0, 0, 0], ["Rh", "4c", 0.25, 0.25, 0.25], ["Cu", "4b", 0.5, 0.5, 0.5], ["Cu", "4d", 0.75, 0.75, 0.75]], "relaxed_in": "r²SCAN", "starting_structure": "a calculated one from the Alexandria database"}, "ground_state": {"method": "r²SCAN", "program": "dft", "energy_above_hull_meV_per_atom": 90, "magnetic_order": "none"}, "notes_on_the_results": {"notes": ["The mean ε₁ first rises through zero at 4.29 eV, but with an ε₂ of 5.8 that is too damped to count as a plasmon. The lowest zero that is sharp, or has little loss, is the plasmon at 13.52 eV.", "Up to 8 eV, the mean ε₂ of the transitions between bands has a local peak of 8.8 at 4.8 eV. It is already over 1 at 0.3 eV, the lowest energy that is looked at, so no onset is given. A clear window, in which it stays under 1 just above the plasmon, is looked for only where the plasmon lies under 5 eV.", "Between 0.5 and 5 eV, a small sphere of it in water absorbs with its most prominent peak at 4.08 eV, where its cross-section for each volume is 63 μm² per μm³ and ε is −1.1 + 5.9i. The sphere's plasmon needs ε₁ near −3.5 and a small ε₂."]}, "run_times": {"this_property": ["r²SCAN single point with independent-particle optics (4 atoms, 10×10×10 k-mesh, 57 bands, k·p interpolation between the k-points): 37 s on 4 vCPUs (Intel Xeon)."]}}